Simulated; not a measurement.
{"formula": "BaAg2TiF8", "space_group": "P2/m", "property": "elastic stiffness", "method": {"name": "r²SCAN, from the stresses under strains of about 1% with the atoms relaxed, at 0 K", "program": "dft", "known_error": "In our tests of r²SCAN on semiconductors and insulators without moments, the bulk modulus was typically 6% from the measured one (167 crystals), and the shear modulus 4%, mostly too high (57)."}, "notes": ["The constants are the independent ones, in Voigt's notation, with x along a and y in the plane of a and b.", "The first three moduli are a polycrystal's, as Hill's means of Reuss's and Voigt's bounds, and they give the sound speeds and the Debye temperature. The hydrostatic bulk modulus is a single crystal's, in the limit of zero pressure. The minimum conductivity is Cahill's estimate of what vibrations alone would carry in the same solid fully disordered, at high temperature, and isn't the crystal's.", "An elastically stable crystal can still have unstable vibrations.", "The remaining notes are on the crystal's structure and ground state.", "r²SCAN puts Cu's and Ag's filled d levels too high, so such a compound's gap is typically 1 to 2 eV too narrow, and can close."], "caution": "Some of these results are doubtful; see the notes after them.", "values": {"bulk_modulus_GPa": 40.8, "shear_modulus_GPa": 13.2, "young_modulus_GPa": 35.7, "poisson_ratio": 0.35, "elastically_stable": true, "elastic_constants_GPa": {"C11": 74.6, "C12": 35.3, "C13": 28.8, "C22": 110, "C23": 31.5, "C33": 55.1, "C44": 9.8, "C55": 11.4, "C66": 9.6, "C15": -9.4, "C25": -4.1, "C35": -12.6, "C46": -4.1}, "density_g_per_cm3": 4.87, "hydrostatic_bulk_modulus_GPa": 33.6, "bulk_modulus_bounds_GPa": [33.6, 47.9], "shear_modulus_bounds_GPa": [10.5, 15.8], "universal_anisotropy_index": 2.9, "bulk_over_shear_modulus": 3.09, "young_moduli_along_x_y_z_GPa": [54.3, 84.5, 32.6], "linear_compressibilities_along_x_y_z_per_TPa": [8.8, 1.87, 19.1], "longitudinal_sound_speed_km_per_s": 3.46, "transverse_sound_speed_km_per_s": 1.64, "mean_sound_speed_km_per_s": 1.85, "debye_temperature_K": 220, "minimum_lattice_thermal_conductivity_W_per_m_K": 0.6}, "structure": {"cell": {"a": 4.525, "b": 7.607, "c": 5.509, "beta": 96.06}, "sites": [["Ag", "2i", 0, 0.2541, 0], ["Ba", "1g", 0.5, 0, 0.5], ["Ti", "1h", 0.5, 0.5, 0.5], ["F", "2m", 0.0209, 0, 0.7538], ["F", "2n", 0.1547, 0.5, 0.2824], ["F", "4o", 0.3648, 0.3182, 0.6931]], "relaxed_in": "r²SCAN", "starting_structure": "a calculated one from the Alexandria database"}, "ground_state": {"method": "r²SCAN", "program": "dft", "energy_above_hull_meV_per_atom": 79, "magnetic_order": "none"}, "notes_on_the_results": {"notes": ["The crystal is so anisotropic that its polycrystal's moduli are only a rough guide."]}, "run_times": {"this_property": ["r²SCAN relaxation in a fixed cell for the elastic constants, 9 runs (12 atoms, 108 k-points): from 9 s (4 steps) to 21 s (5 steps) on 16 vCPUs (AMD EPYC), summing to 2.0 min."]}}